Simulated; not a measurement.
{"formula": "Y4PtGe8", "space_group": "Pmm2", "property": "optical response and colour of a metal", "method": {"name": "r²SCAN", "program": "dft", "known_error": "In our tests on 21 metals, its reflectance near 633 nm missed the measured one by 4 percentage points in the median, but by 19 to 28 in copper, TiN and AuAl₂, and in an earlier test by 38 in VN."}, "notes": ["The spectrum is that of independent particles, without local fields or spin–orbit coupling. The free electrons' damping isn't calculated, but taken as 0.1 eV. The transitions between bands are smeared by 0.1 eV, and their lifetimes, which would smooth peaks and dips, are left out.", "A reflectance is a flat surface's at normal incidence, and the colour is that of its mirror reflection in daylight. They and ε are means over polarisations. The film is free-standing and has that mean ε, and the sunlight is AM1.5G. The sphere is far smaller than the wavelength, and a value for a range is a mean over photon energy.", "The lowest plasmon is taken as the first energy at which ε₁ rises through zero with an ε₂ under 2, or under 5 if that zero is sharp. The strongest peak of energy loss can lie far higher. Over 8 eV ε₁ often grazes zero, so the plasmon can be many eV wide, and another zero could have counted. Its energy hasn't been tested against measurement."], "values": {"unscreened_plasma_energy_of_free_electrons_eV": 4.15, "least_unscreened_plasma_energy_over_polarisations_eV": 2.03, "polarisation_of_plasmon_and_onset": "along a", "lowest_plasmon_eV": 15.57, "interband_onset_eV": null, "reflectance_percent": {"450 nm": 49, "550 nm": 51, "633 nm": 50, "650 nm": 50}, "permittivity_at_633_nm": {"ε1": 2.4, "ε2": 19}, "interband_ε2": {"0.5 eV": 55, "0.75 eV": 41, "1 eV": 27, "1.25 eV": 22, "1.5 eV": 20, "2 eV": 19, "3 eV": 14, "5 eV": 9.5}, "colour_CIELAB": {"L*": 76, "a*": 0, "b*": 1, "C*": 1}, "sunlight_absorbed_by_an_opaque_piece_percent": 43, "daylight_through_a_10_nm_film_percent": 25, "width_of_hyperbolic_range_eV": 0.0, "absorption_of_a_small_sphere_in_water_um2_per_um3": {"400 to 700 nm": 15, "700 to 1350 nm": 6.5}, "mean_interband_ε2_from_800_to_2500_nm": 31}, "structure": {"cell": {"a": 3.966, "b": 4.059, "c": 16.876}, "sites": [["Y", "1a", 0, 0, 0], ["Y", "1b", 0, 0.5, 0.4865], ["Y", "1c", 0.5, 0, 0.2093], ["Y", "1d", 0.5, 0.5, 0.7], ["Pt", "1a", 0, 0, 0.7748], ["Ge", "1a", 0, 0, 0.3512], ["Ge", "1a", 0, 0, 0.6309], ["Ge", "1b", 0, 0.5, 0.1547], ["Ge", "1b", 0, 0.5, 0.8657], ["Ge", "1c", 0.5, 0, 0.5398], ["Ge", "1c", 0.5, 0, 0.8665], ["Ge", "1d", 0.5, 0.5, 0.0611], ["Ge", "1d", 0.5, 0.5, 0.3449]], "relaxed_in": "r²SCAN", "starting_structure": "a calculated one from the Alexandria database"}, "ground_state": {"method": "r²SCAN", "program": "dft", "energy_above_hull_meV_per_atom": 61, "magnetic_order": "none"}, "notes_on_the_results": {"notes": ["The free electrons' plasma energy is 4.15 eV (5.0 along a, 4.7 along b and 2.0 along c). The plasmon is given for light polarised along a, where the crystal conducts best. That polarisation's ε₁ first rises through zero at 2.50 eV, but with an ε₂ of 15 that is too damped to count as a plasmon. The lowest zero that is sharp, or has little loss, is the plasmon at 15.57 eV.", "For light polarised along a, the ε₂ of the transitions between bands is already over 1 at 0.3 eV, the lowest energy that is looked at, so no onset is given. A clear window, in which it stays under 1 just above the plasmon, is looked for only where the plasmon lies under 5 eV.", "At 633 nm, by axis, ε is −2.0 + 22i along a, 3.2 + 20i along b and 5.9 + 15i along c. Depending on the polarisation, it reflects 57% along a, 51% along b and 44% along c, a contrast of 13 points.", "The absorption of a small sphere of it in water has no strong, clear peak between 0.5 and 5 eV, but rises to 56 μm² per μm³ by 5 eV. The sphere's plasmon needs ε₁ near −3.5 and a small ε₂.", "From 1.45 eV to 4.14 eV, ε₁ is negative for one polarisation and positive for another, and that is the widest of several such stretches. But to count as hyperbolic it has to be larger in size than ε₂ in both, and no such range is 0.05 eV wide. Within that stretch it comes nearest at 3.11 eV, where ε is 0.84 + 15i along a, −2.4 + 12i along b and 3.0 + 15i along c."]}, "run_times": {"this_property": ["r²SCAN single point with independent-particle optics (13 atoms, 224 k-points, 112-point k-mesh for the optics, 192 bands, k·p interpolation between the k-points): 3.2 min on 4 vCPUs (AMD EPYC)."]}}